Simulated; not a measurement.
{"formula": "CuInSiTe4", "space_group": "I-4", "property": "relaxed structure and formation energy", "method": {"name": "r²SCAN+rVV10", "program": "dft", "known_error": "On compounds with a large volume per atom in our tests, it missed measured formation enthalpies by 0.06 eV per atom and volumes by 1.7% on average. Its competing phases and elements may have used one too. Put on one zero, their energies agreed within 0.13 meV per atom in nine of ten, but about one magnetic run in fifty ended in another state."}, "notes": ["A learned potential took the relaxation's first steps, and DFT finished it. No distortion of lower symmetry was looked for, except any that an order of spins or orbitals brings, so the crystal may be unstable against one.", "The values with spin–orbit coupling rest on a further run, with no atom moved. All the others leave it out.", "The hull is built from a list of measured and predicted phases of these elements, in the same method. Most of those were relaxed by a learned potential and then loosely by DFT, which in a few left the potential's cell as it was.", "In our tests the cohesive energies of 22 transition metals missed by 0.4 eV per atom on average, and a compound carries its elements' errors in proportion.", "The formation energy is relative to fcc Cu, fcc In, diamond Si and trigonal Te.", "Our list of phases has no other structure of this formula, so none was compared.", "r²SCAN+rVV10 puts Cu's and Ag's filled d levels too high, so such a compound's gap is typically 0.6 to 1.1 eV too narrow, and can close.", "With spin–orbit coupling a gap in r²SCAN+rVV10 is usually too narrow, so it needn't be nearer the real one than the gap without."], "values": {"formation_energy_eV_per_atom": -0.222, "energy_above_hull_meV_per_atom": 18, "cohesive_energy_eV_per_atom": 3.31, "band_gap_eV": 1.24, "gap_is_direct": false, "least_direct_gap_eV": 1.39, "density_g_per_cm3": 5.51, "volume_Å3_per_atom": 30.85, "magnetic_order": "none", "formation_energy_with_spin_orbit_eV_per_atom": -0.215, "band_gap_with_spin_orbit_eV": 1.04, "least_direct_gap_with_spin_orbit_eV": 1.17, "dimensions_of_bonding": 3, "is_polar": false, "nearest_neighbours_Å": {"Si–Te": 2.53, "Cu–Te": 2.57, "In–Te": 2.81}, "neighbours": {"Cu": "4 Te at 2.57 Å [CuTe₄ tetrahedron, angles 105 to 112°]", "In": "4 Te at 2.81 Å [InTe₄ tetrahedron]", "Si": "4 Te at 2.53 Å [SiTe₄ tetrahedron, angles 104 to 120°]", "Te": "1 Si at 2.53 Å, 1 Cu at 2.57 Å and 1 In at 2.81 Å"}, "lowest_mixture_of_other_formulas": [{"formula": "InSiTe3", "space_group": "P-31m", "share_of_atoms": 0.536, "formation_energy_eV_per_atom": -0.298, "structure_is_from": "the Materials Project"}, {"formula": "Cu3SiTe4", "space_group": "I-42m", "share_of_atoms": 0.286, "formation_energy_eV_per_atom": -0.115, "structure_is_from": "Alexandria"}, {"formula": "CuInTe2", "space_group": "I-42d", "share_of_atoms": 0.143, "formation_energy_eV_per_atom": -0.333, "structure_is_from": "the Materials Project"}, {"formula": "Te", "share_of_atoms": 0.036}], "energy_above_that_mixture_meV_per_atom": 18}, "structure": {"cell": {"a": 6.192, "c": 11.266}, "sites": [["Cu", "2a", 0, 0, 0], ["In", "2b", 0, 0, 0.5], ["Si", "2c", 0, 0.5, 0.25], ["Te", "8g", 0.2335, 0.2324, 0.1383]], "relaxed_in": "r²SCAN+rVV10", "before_relaxation": {"source": "a calculated one, made by putting other elements into a structure from the Materials Project or the Crystallography Open Database and relaxing it with the learned potential PET-OMat", "space_group": "I-4", "cell": {"a": 6.291, "c": 11.477}, "sites": [["Cu", "2a", 0, 0, 0], ["In", "2b", 0, 0, 0.5], ["Si", "2c", 0, 0.5, 0.25], ["Te", "8g", 0.2308, 0.2348, 0.1379]]}}, "notes_on_the_results": {"notes": ["Through its 4 Te, Cu shares corners with 4 In and 4 Si. Through its 4 Te, In shares corners with 4 Cu and 4 Si. Through its 4 Te, Si shares corners with 4 Cu and 4 In.", "No moments survive from a start with parallel spins.", "The band gap is indirect, from Γ to a point near k = (0, 0, 0.93). The least direct gap lies at Γ. Here k is in the reciprocal axes of the conventional cell."]}, "run_times": {"relaxation_and_ground_state": ["r²SCAN+rVV10 single point, 3 runs (7 atoms): from 7 s (32 k-points) to 31 s (4×4×4 k-mesh, spin-polarised) on 4 vCPUs (AMD EPYC), summing to 54 s.", "r²SCAN+rVV10 relaxation (7 atoms, 4×4×4 k-mesh, 5 steps): 22 s on 4 vCPUs (AMD EPYC).", "r²SCAN+rVV10 single point with band energies, 3 runs (7 atoms, 4×4×4 k-mesh): from 14 s (bands at 6 k-points) to 19 s (bands at 62 k-points) on 4 vCPUs (AMD EPYC), summing to 48 s.", "r²SCAN+rVV10+SOC single point with band energies, 2 runs (7 atoms, 32 k-points): 12 s (bands at 10 k-points) and 22 s (with a search for the band edges over many further k-points) on 16 vCPUs (AMD EPYC).", "Together these used 17 vCPU-minutes."]}}